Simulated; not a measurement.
{"formula": "BaNiGe", "space_group": "Pnma", "property": "phonon spectrum", "method": {"name": "harmonic phonons by finite displacements in r²SCAN", "program": "The DFT code for the forces and phonopy 4.13 for the interpolation, with our own scripts for the force constants and sums", "known_error": "In our tests on crystals that r²SCAN makes metals without moments, the entropy at 298 K was typically 2% from the measured one and at worst 13% too low (13 crystals), the highest optical frequency at Γ, without any longitudinal shift, typically 4% and at worst 14% (14), and the zone's boundary wasn't tested."}, "notes": ["The force constants are from frozen waves at 9 distinct wavevectors, on a superlattice that is at least 14 Å across. The softest waves were calculated again with more k-points.", "The electrons are smeared by 0.15 eV, which weakens any anomaly that comes from the Fermi surface.", "The sums over the modes are given whether or not the crystal survives to each temperature, and leave out anharmonicity, thermal expansion and the electrons' part.", "The k-points can move a metal's low modes far: in our tests a denser mesh raised one by half in one metal, and made a large imaginary one real in another.", "An instability that the Fermi surface causes between the calculated wavevectors could be missed, as could a weak one to a uniform strain.", "The Debye temperature is that of a Debye spectrum with the same mean frequency, and can lie far from the usual one, which rests on the sound waves.", "The dispersion's lines are in the reciprocal axes of the conventional cell, and run from Γ up to the wave that doubles the primitive cell. A point with * is interpolated, which is least sure for the lowest branches, and can make a real mode imaginary.", "Wavevectors q are in the reciprocal axes of the conventional cell."], "structure": {"cell": {"a": 6.014, "b": 4.175, "c": 12.05}, "sites": [["Ba", "4c", 0.1184, 0.25, 0.1484], ["Ni", "4c", 0.0944, 0.25, 0.4594], ["Ge", "4c", 0.3716, 0.25, 0.8811]], "relaxed_in": "r²SCAN", "starting_structure": "a measured one from the Crystallography Open Database"}, "values": {"has_imaginary_modes": false, "highest_frequency_cm-1": 313, "optical_frequencies_at_gamma_cm-1": [36, 44, 46, 49, 51, 56, 67, 70, 72, 79, 80, 85, 88, 93, 97, 105, 108, 125, 126, 126, 131, 135, 135, 166, 173, 230, 235, 249, 252, 294, 294, 312, 312], "frequencies_at_zone_boundary_cm-1": {"q = (0, 0, 1/2)": [26, 26, 28, 28, 41, 41, 46, 46, 63, 63, 68, 68, 80, 80, 85, 85, 96, 96, 106, 106, 125, 125, 129, 129, 133, 133, 170, 170, 232, 232, 250, 250, 294, 294, 312, 312], "q = (1/2, 0, 0)": [28, 28, 46, 46, 51, 51, 63, 63, 64, 64, 65, 65, 78, 78, 84, 84, 92, 92, 108, 108, 126, 126, 131, 131, 135, 135, 170, 170, 230, 230, 250, 250, 294, 294, 313, 313], "q = (1/2, 0, 1/2)": [34, 34, 44, 44, 48, 48, 53, 53, 67, 67, 72, 72, 81, 81, 87, 87, 88, 88, 108, 108, 125, 125, 133, 133, 134, 134, 171, 171, 230, 230, 250, 250, 294, 294, 313, 313], "q = (0, 1/2, 1/2)": [56, 56, 63, 63, 72, 72, 78, 78, 80, 80, 83, 83, 96, 96, 99, 99, 106, 106, 108, 108, 127, 127, 129, 129, 187, 187, 188, 188, 241, 241, 242, 242, 277, 277, 278, 278], "q = (0, 1/2, 0)": [56, 56, 64, 64, 69, 69, 75, 75, 84, 84, 85, 85, 95, 95, 98, 98, 105, 105, 108, 108, 127, 127, 129, 129, 187, 187, 188, 188, 241, 241, 242, 242, 276, 276, 279, 279], "q = (1/2, 1/2, 0)": [58, 58, 58, 58, 75, 75, 75, 75, 83, 83, 83, 83, 98, 98, 98, 98, 108, 108, 108, 108, 124, 124, 124, 124, 188, 188, 188, 188, 242, 242, 242, 242, 277, 277, 277, 277], "q = (1/2, 1/2, 1/2)": [58, 58, 58, 58, 72, 72, 72, 72, 85, 85, 85, 85, 98, 98, 98, 98, 108, 108, 108, 108, 124, 124, 124, 124, 188, 188, 188, 188, 242, 242, 242, 242, 277, 277, 277, 277]}, "dispersion_cm-1": {"(ζ, 0, 0)": {"ζ = 0": [0, 0, 0, 36, 44, 46, 49, 51, 56, 67, 70, 72, 79, 80, 85, 88, 93, 97, 105, 108, 125, 126, 126, 131, 135, 135, 166, 173, 230, 235, 249, 252, 294, 294, 312, 312], "ζ = 1/4*": [15, 26, 36, 42, 47, 51, 51, 54, 58, 62, 70, 74, 75, 85, 85, 87, 90, 93, 107, 109, 125, 125, 128, 132, 133, 137, 167, 172, 229, 233, 249, 251, 294, 294, 312, 313], "ζ = 1/2": [28, 28, 46, 46, 51, 51, 63, 63, 64, 64, 65, 65, 78, 78, 84, 84, 92, 92, 108, 108, 126, 126, 131, 131, 135, 135, 170, 170, 230, 230, 250, 250, 294, 294, 313, 313]}, "(0, ζ, 0)": {"ζ = 0": [0, 0, 0, 36, 44, 46, 49, 51, 56, 67, 70, 72, 79, 80, 85, 88, 93, 97, 105, 108, 125, 126, 126, 131, 135, 135, 166, 173, 230, 235, 249, 252, 294, 294, 312, 312], "ζ = 1/4*": [29, 40, 55, 60, 60, 61, 64, 67, 71, 77, 77, 84, 84, 86, 89, 93, 101, 105, 107, 113, 127, 128, 128, 131, 157, 158, 177, 181, 217, 219, 253, 255, 288, 288, 297, 300], "ζ = 1/2": [56, 56, 64, 64, 69, 69, 75, 75, 84, 84, 85, 85, 95, 95, 98, 98, 105, 105, 108, 108, 127, 127, 129, 129, 187, 187, 188, 188, 241, 241, 242, 242, 276, 276, 279, 279]}, "(0, 0, ζ)": {"ζ = 0": [0, 0, 0, 36, 44, 46, 49, 51, 56, 67, 70, 72, 79, 80, 85, 88, 93, 97, 105, 108, 125, 126, 126, 131, 135, 135, 166, 173, 230, 235, 249, 252, 294, 294, 312, 312], "ζ = 1/4*": [13, 14, 24, 37, 38, 42, 43, 57, 62, 63, 66, 71, 78, 81, 85, 86, 94, 98, 105, 108, 125, 125, 127, 131, 134, 134, 167, 172, 230, 234, 249, 252, 294, 294, 312, 312], "ζ = 1/2": [26, 26, 28, 28, 41, 41, 46, 46, 63, 63, 68, 68, 80, 80, 85, 85, 96, 96, 106, 106, 125, 125, 129, 129, 133, 133, 170, 170, 232, 232, 250, 250, 294, 294, 312, 312]}}, "density_of_states": {"bin_width_cm-1": 20, "percent_of_modes": [0, 2, 11, 17, 16, 9, 12, 2, 5, 3, 3, 4, 6, 2, 7, 3]}, "mean_frequency_cm-1": 134, "mean_frequency_by_element_cm-1": {"Ba": 73, "Ni": 179, "Ge": 151}, "debye_temperature_of_the_mean_frequency_K": 258, "widest_gap_cm-1": 19, "branch_groups": [{"branches": 20, "range_cm-1": [0, 115], "kinetic_energy_percent": {"Ba": 59, "Ge": 28, "Ni": 14}}, {"branches": 8, "range_cm-1": [123, 201], "kinetic_energy_percent": {"Ni": 58, "Ge": 39}}, {"branches": 4, "range_cm-1": [207, 257], "kinetic_energy_percent": {"Ni": 51, "Ge": 48}}, {"branches": 4, "range_cm-1": [276, 313], "kinetic_energy_percent": {"Ni": 66, "Ge": 34}}], "zero_point_energy_meV_per_atom": 25.0, "vibrational_free_energy_meV_per_atom": {"50 K": 24, "100 K": 18, "200 K": -8, "298 K": -45, "600 K": -202, "1000 K": -469}, "vibrational_entropy_J_per_K_mol_atoms": {"50 K": 6.7, "100 K": 17.0, "200 K": 31.3, "298 K": 40.6, "600 K": 57.6, "1000 K": 70.3}, "isochoric_heat_capacity_J_per_K_mol_atoms": {"50 K": 11.1, "100 K": 18.2, "200 K": 22.7, "298 K": 23.8, "600 K": 24.7, "1000 K": 24.8}, "isochoric_specific_heat_at_298_K_J_per_g_K": 0.266, "mean_on_site_force_constant_N_per_m": {"Ba": 47, "Ni": 133, "Ge": 123}, "rms_displacement_along_one_axis_at_298_K_Å": {"Ba": 0.119, "Ni": 0.102, "Ge": 0.108}, "rms_displacement_along_one_axis_at_0_K_Å": {"Ba": 0.043, "Ni": 0.046, "Ge": 0.046}, "rms_displacement_by_axis_at_298_K_Å": {"Ba": {"a": 0.116, "b": 0.128, "c": 0.113}, "Ni": {"a": 0.112, "b": 0.083, "c": 0.108}, "Ge": {"a": 0.128, "b": 0.086, "c": 0.104}}}, "ground_state": {"method": "r²SCAN", "program": "dft", "energy_above_hull_meV_per_atom": 0, "magnetic_order": "none"}, "notes_on_the_results": {"notes": ["The zone's boundary is listed only where a wave doubles the cell. The softest mode there has 51% of its kinetic energy on Ba, 27% on Ge and 22% on Ni, and moves the atoms mostly along a."]}, "run_times": {"this_property": ["r²SCAN single point, 76 runs: from 15 s (12 atoms, 320 k-points) to 7.8 min (48 atoms, 80 k-points) on 16 vCPUs, summing to 2.6 h.", "phonopy, phonon spectrum and thermal properties from given force constants (12 atoms): 2 s on 4 vCPUs (AMD EPYC).", "phonopy, phonon density of states from given force constants (12 atoms): 1 s on 4 vCPUs (AMD EPYC).", "phonopy, phonon dispersion from given force constants (12 atoms): 2 s on 4 vCPUs (AMD EPYC).", "Together these used 41 vCPU-hours."]}}